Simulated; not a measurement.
{"material": "amorphous SiO₂/largely crystalline HfO₂ with an oxide layer of 75% Ta and 25% V", "family": "dipole layers between amorphous silica and largely crystalline hafnia", "design": {"dopant": "Ta", "codopant": "V", "share": 25}, "added_cations_1e14_per_cm2": {"Ta": 5.44, "V": 1.81}, "method": "Learned potentials made this structure. NEP89 quenched the two films, and PET-MAD relaxed them, and then, with every mass set to 25 u, melted the middle of the stack at 5000 K, held it at 3200 K for 4.5 ps, cooled it to 1400 K in 9 ps and then to 100 K, and relaxed it. r²SCAN at 500 eV (PAW, Γ point, dipole correction) then relaxed it for up to 12 steps, towards 0.12 eV/Å. Atoms tagged 0 stayed where the potentials put them, and those tagged 2 moved as one body. The undoped stacks' and crystalline oxides' values were calculated beforehand in the DFT code, with the same PAW files. A threshold shift is the vacuum step of a blank, which is the same stack with a layer of HfO₂, less this stack's.", "check_against_measurements": "This method missed its check: for six elements, differences between mean shifts were 0.32 V off, where 0.25 was allowed and predicting no change gives 0.44. That supports a large change's direction, and not its size. The other quantities are unchecked. No measured shift was compared for V.", "limits": "There is no silicon channel, gate metal or fixed charge, and the layer was put at the interface by hand. The potentials have no explicit long-range electrostatics. PET-MAD's energies favour large dipoles more than r²SCAN's do, so it probably exaggerates differences between layers. The slab's free faces can set its gap. The melt's height is fixed by an assumed volume for each oxide, which the added thickness mostly repeats.", "note": "This is one small glass. Its step scatters from glass to glass by 0.6 to 1.2 V, depending on the layer, so only the mean of many is a prediction. A state's shares are as the DFT code divides it among the atoms, and another division would give other shares.", "zero_of_the_shifts": "The blank only adds HfO₂ to HfO₂, which should shift nothing, yet its vacuum step lies 0.26 ± 0.05 V from that of the stack with no layer, for an unknown cause. So the zero of these shifts is unsure by about that much, and those from the blank were mostly more negative than the measured ones. This layer's mean shift is negative from the blank and positive from the stack with no layer, so the calculation doesn't show which way it moves a threshold.", "threshold_shift_of_all_cells_V": {"mean": -0.199, "standard_error": 0.051, "cells": 126, "mean_from_the_stack_with_no_layer": 0.058}, "r2SCAN": {"vacuum_step_hafnia_less_silica_eV": -0.139, "slab_gap_eV": 1.252, "highest_filled_state_shares": {"O": 0.96, "Si": 0.0, "Hf": 0.04, "Ta": 0.0, "V": 0.0}, "lowest_empty_state_shares": {"O": 0.24, "Si": 0.0, "Hf": 0.02, "Ta": 0.02, "V": 0.72}, "threshold_shift_V": -1.25, "largest_force_left_eV_per_angstrom": 0.08, "dopants": {"Ta": {"effective_coordination_number": 4.56, "oxygen_bond_angstrom": 1.907, "share_of_its_oxygens_on_Si": 0.04, "share_of_its_oxygens_on_Hf": 0.71}, "V": {"effective_coordination_number": 3.77, "oxygen_bond_angstrom": 1.738, "share_of_its_oxygens_on_Si": 0.0, "share_of_its_oxygens_on_Hf": 0.67}}, "Si_O_Si_bridges": 47, "oxygens_on_one_Si": 2, "O_O_bonds": 0}, "structure_from_the_learned_potentials": {"cell_angstrom": [10.5, 10.5, 30.0], "elements": "O O O Si O O Si Si O O O O O O Si O O Si Si O O O Si O O Si Si Si Si O O O Si Si O O O O O O O O O Si O Si O O O O O O Si Si Si O Si O Si O Si O O Si O Si Si O O O O O O O Hf O O O Hf O O O Hf O O O O Hf Hf Hf O Hf Hf Hf O Hf Hf O Hf O Hf Hf O O O Hf Hf O O O O O Hf O O O Hf O O O Hf Hf O Hf O Hf Hf O O O O O O O O O Hf O O O O O O O Ta O O O O O O O O Ta O Ta O O O O O O O V Ta V O O Ta O O Ta", "tags": "0010101110110011100001100000111101010111100011001100110001111111000011002121222112111212221121211121112122122111121222122221211111122211222212121111111111111111111111111111", "positions_angstrom": [[1.993, 1.491, 8.893], [4.124, 2.274, 7.496], [2.09, 8.791, 12.33], [9.264, 4.665, 5.972], [8.363, 0.124, 10.518], [5.684, 2.677, 5.465], [4.74, 10.197, 9.522], [3.626, 4.044, 11.204], [8.609, 2.485, 9.417], [8.797, 4.752, 7.527], [7.483, 8.567, 11.994], [0.878, 5.748, 9.712], [2.145, 7.383, 7.956], [10.11, 0.345, 8.649], [6.385, 5.315, 10.633], [10.001, 9.264, 12.166], [3.467, 3.65, 9.662], [0.971, 0.713, 7.886], [4.201, 2.12, 5.89], [4.209, 0.537, 5.528], [8.827, 8.846, 5.982], [3.65, 2.684, 12.072], [8.586, 0.765, 9.049], [0.707, 1.694, 6.603], [6.186, 9.282, 5.961], [2.077, 8.446, 6.724], [9.853, 7.606, 6.292], [4.667, 9.713, 6.349], [4.673, 1.456, 11.894], [4.766, 8.237, 12.116], [6.306, 6.841, 14.505], [6.677, 4.625, 9.192], [0.854, 7.152, 8.921], [8.835, 4.482, 12.418], [7.365, 2.613, 7.596], [5.067, 4.752, 11.364], [4.688, 10.034, 7.938], [3.428, 9.556, 10.252], [0.511, 6.77, 12.151], [0.77, 8.312, 10.058], [3.976, 0.154, 12.637], [10.065, 7.369, 7.918], [2.804, 2.816, 5.318], [7.881, 3.848, 8.513], [4.889, 1.16, 10.288], [7.497, 1.798, 13.369], [1.689, 9.894, 7.328], [1.978, 3.761, 7.594], [10.243, 4.345, 11.614], [6.182, 6.87, 10.368], [3.549, 8.567, 6.048], [7.71, 10.076, 7.985], [3.533, 9.264, 11.85], [0.893, 5.419, 11.31], [2.926, 2.761, 8.463], [8.186, 3.61, 5.299], [1.425, 3.113, 6.209], [6.0, 9.372, 10.065], [8.507, 9.833, 11.914], [8.153, 0.352, 13.112], [6.125, 8.237, 11.191], [7.64, 9.744, 18.721], [6.021, 1.797, 12.694], [0.692, 8.316, 11.672], [9.304, 6.249, 5.555], [7.235, 2.443, 5.973], [7.643, 9.903, 6.374], [7.726, 0.898, 5.683], [7.73, 5.114, 11.446], [2.391, 4.948, 11.701], [0.268, 4.088, 5.638], [0.856, 7.983, 5.74], [8.265, 4.745, 24.649], [7.999, 3.228, 19.761], [1.721, 2.992, 24.273], [4.763, 3.618, 16.166], [8.263, 1.245, 24.644], [0.249, 9.993, 22.887], [9.636, 8.242, 23.174], [0.201, 2.432, 16.852], [7.692, 5.998, 19.788], [0.247, 2.994, 22.885], [9.859, 6.676, 20.211], [4.287, 7.905, 21.084], [9.639, 0.895, 20.953], [2.972, 10.0, 22.689], [2.098, 3.939, 16.434], [1.722, 9.993, 24.275], [1.722, 6.491, 24.268], [6.972, 6.492, 24.276], [3.3, 2.93, 18.499], [9.817, 2.977, 20.455], [4.388, 8.245, 23.171], [9.086, 8.71, 17.328], [3.016, 8.245, 24.641], [5.876, 9.77, 17.458], [3.118, 8.028, 19.531], [2.607, 9.259, 14.91], [6.968, 2.992, 24.273], [5.589, 1.22, 18.223], [6.045, 2.891, 20.455], [5.869, 6.583, 20.598], [0.573, 1.244, 24.701], [9.393, 8.548, 20.96], [3.016, 4.742, 24.639], [9.635, 1.243, 23.173], [0.49, 9.843, 20.288], [5.824, 8.246, 24.701], [5.498, 2.992, 22.883], [2.405, 10.058, 19.892], [6.858, 1.019, 20.888], [6.719, 8.451, 20.951], [3.643, 0.97, 19.111], [2.974, 6.494, 22.685], [10.045, 1.872, 14.604], [5.5, 6.494, 22.886], [4.383, 1.242, 23.173], [0.575, 4.746, 24.699], [9.977, 4.855, 21.14], [8.223, 9.993, 22.69], [6.971, 9.993, 24.273], [9.634, 4.743, 23.174], [8.266, 8.243, 24.647], [6.117, 2.43, 16.671], [0.575, 8.24, 24.7], [4.224, 4.766, 17.785], [8.115, 4.777, 18.158], [9.466, 7.025, 18.326], [10.132, 4.304, 18.775], [4.419, 1.671, 20.773], [5.931, 3.82, 18.526], [8.222, 6.493, 22.691], [0.25, 6.492, 22.879], [5.824, 4.743, 24.698], [2.92, 0.592, 17.043], [1.157, 7.759, 20.218], [4.387, 4.743, 23.169], [5.822, 1.242, 24.7], [2.969, 2.988, 22.686], [3.014, 1.244, 24.649], [5.286, 4.685, 21.071], [8.22, 2.996, 22.689], [8.831, 0.239, 16.435], [5.502, 9.994, 22.88], [1.155, 2.922, 15.129], [4.723, 8.583, 16.178], [5.358, 0.61, 15.763], [10.352, 9.746, 18.504], [0.681, 4.392, 14.204], [4.674, 6.539, 18.943], [4.505, 9.466, 18.79], [8.913, 5.533, 13.645], [2.558, 1.772, 14.515], [3.481, 0.349, 15.365], [2.302, 5.245, 18.685], [7.722, 9.93, 20.663], [9.611, 7.808, 15.583], [1.485, 6.626, 15.203], [7.432, 2.072, 14.98], [9.426, 5.115, 16.411], [2.27, 7.999, 17.604], [4.161, 6.201, 16.216], [8.094, 2.869, 17.162], [9.121, 1.813, 16.078], [2.864, 7.624, 15.961], [5.974, 6.988, 16.033], [6.722, 5.671, 16.901], [1.03, 2.294, 19.585], [1.429, 3.655, 18.252], [7.12, 8.289, 16.746], [8.364, 2.99, 12.752], [10.097, 6.07, 15.039]]}, "structure_after_r2SCAN": {"cell_angstrom": [10.5, 10.5, 30.0], "elements": "O O O Si O O Si Si O O O O O O Si O O Si Si O O O Si O O Si Si Si Si O O O Si Si O O O O O O O O O Si O Si O O O O O O Si Si Si O Si O Si O Si O O Si O Si Si O O O O O O O Hf O O O Hf O O O Hf O O O O Hf Hf Hf O Hf Hf Hf O Hf Hf O Hf O Hf Hf O O O Hf Hf O O O O O Hf O O O Hf O O O Hf Hf O Hf O Hf Hf O O O O O O O O O Hf O O O O O O O Ta O O O O O O O O Ta O Ta O O O O O O O V Ta V O O Ta O O Ta", "tags": "0010101110110011100001100000111101010111100011001100110001111111000011002121222112111212221121211121112122122111121222122221211111122211222212121111111111111111111111111111", "positions_angstrom": [[1.993, 1.491, 8.893], [4.124, 2.274, 7.496], [2.069, 8.855, 12.34], [9.264, 4.665, 5.972], [8.339, 0.076, 10.517], [5.684, 2.677, 5.465], [4.78, 10.161, 9.531], [3.635, 3.944, 11.236], [8.613, 2.456, 9.407], [8.797, 4.752, 7.527], [7.401, 8.579, 12.038], [0.864, 5.732, 9.695], [2.145, 7.383, 7.956], [10.11, 0.345, 8.649], [6.426, 5.21, 10.789], [9.961, 9.149, 12.135], [3.51, 3.588, 9.679], [0.971, 0.713, 7.886], [4.201, 2.12, 5.89], [4.209, 0.537, 5.528], [8.827, 8.846, 5.982], [3.704, 2.572, 12.083], [8.588, 0.745, 9.062], [0.707, 1.694, 6.603], [6.186, 9.282, 5.961], [2.077, 8.446, 6.724], [9.853, 7.606, 6.292], [4.667, 9.713, 6.349], [4.787, 1.384, 11.953], [4.701, 8.131, 12.057], [6.44, 6.373, 14.634], [6.75, 4.573, 9.329], [0.854, 7.152, 8.921], [8.905, 4.363, 12.559], [7.365, 2.613, 7.596], [5.053, 4.68, 11.428], [4.688, 10.034, 7.938], [3.433, 9.601, 10.263], [0.602, 6.722, 12.136], [0.8, 8.299, 10.06], [4.105, 0.064, 12.658], [10.065, 7.369, 7.918], [2.804, 2.816, 5.318], [7.881, 3.848, 8.513], [5.058, 1.08, 10.347], [7.567, 1.677, 13.522], [1.689, 9.894, 7.328], [1.978, 3.761, 7.594], [10.228, 4.304, 11.609], [6.288, 6.757, 10.48], [3.549, 8.567, 6.048], [7.71, 10.076, 7.985], [3.534, 9.248, 11.851], [0.896, 5.362, 11.289], [2.926, 2.761, 8.463], [8.186, 3.61, 5.299], [1.425, 3.113, 6.209], [5.97, 9.197, 9.986], [8.493, 9.775, 11.909], [8.226, 0.271, 13.13], [6.098, 8.158, 11.198], [7.767, 9.16, 18.933], [6.105, 1.767, 12.794], [0.712, 8.276, 11.674], [9.304, 6.249, 5.555], [7.235, 2.443, 5.973], [7.643, 9.903, 6.374], [7.726, 0.898, 5.683], [7.684, 4.967, 11.716], [2.37, 4.826, 11.681], [0.268, 4.088, 5.638], [0.856, 7.983, 5.74], [8.32, 4.011, 24.86], [8.069, 2.557, 19.894], [1.776, 2.258, 24.484], [4.806, 2.991, 16.321], [8.318, 0.511, 24.855], [0.305, 9.259, 23.098], [9.691, 7.508, 23.385], [0.331, 1.929, 17.07], [7.807, 5.319, 20.01], [0.303, 2.26, 23.096], [9.973, 5.935, 20.409], [4.359, 7.178, 21.268], [9.706, 0.174, 21.169], [3.028, 9.266, 22.9], [2.204, 3.498, 16.696], [1.777, 9.259, 24.486], [1.777, 5.757, 24.48], [7.028, 5.758, 24.488], [3.367, 2.333, 18.72], [9.834, 2.273, 20.671], [4.443, 7.51, 23.382], [9.24, 8.143, 17.584], [3.071, 7.511, 24.852], [6.043, 9.226, 17.692], [3.242, 7.355, 19.69], [2.985, 8.813, 15.012], [7.024, 2.258, 24.484], [5.699, 0.7, 18.489], [6.102, 2.177, 20.497], [5.96, 5.87, 20.81], [0.628, 0.509, 24.912], [9.491, 7.801, 21.178], [3.071, 4.008, 24.85], [9.691, 0.509, 23.384], [0.608, 9.098, 20.582], [5.88, 7.512, 24.912], [5.553, 2.258, 23.094], [2.495, 9.376, 20.08], [6.934, 0.342, 21.075], [6.809, 7.761, 21.088], [3.693, 0.319, 19.31], [3.03, 5.76, 22.896], [10.148, 1.527, 14.789], [5.555, 5.76, 23.098], [4.438, 0.508, 23.384], [0.63, 4.011, 24.91], [10.003, 4.129, 21.373], [8.279, 9.259, 22.901], [7.026, 9.259, 24.484], [9.689, 4.009, 23.385], [8.321, 7.509, 24.858], [6.231, 1.929, 16.889], [0.63, 7.506, 24.911], [4.256, 4.179, 17.926], [8.288, 4.285, 18.307], [9.478, 6.392, 18.528], [10.237, 3.829, 19.03], [4.474, 0.974, 20.96], [6.018, 3.284, 18.609], [8.278, 5.759, 22.902], [0.305, 5.758, 23.09], [5.879, 4.009, 24.909], [2.987, 0.05, 17.232], [1.273, 7.058, 20.378], [4.442, 4.008, 23.38], [5.877, 0.508, 24.911], [3.024, 2.254, 22.897], [3.07, 0.51, 24.86], [5.398, 3.95, 21.219], [8.275, 2.262, 22.9], [8.96, -0.229, 16.628], [5.557, 9.26, 23.092], [1.258, 2.539, 15.326], [4.966, 7.991, 16.416], [5.476, 0.096, 16.018], [10.478, 9.12, 18.79], [0.906, 3.984, 14.308], [4.816, 5.89, 19.105], [4.629, 8.868, 18.97], [9.154, 5.374, 13.789], [2.628, 1.37, 14.719], [3.612, -0.028, 15.564], [2.415, 4.678, 18.967], [7.818, 9.26, 20.89], [9.927, 7.353, 15.87], [1.768, 6.22, 15.201], [7.489, 1.722, 15.147], [9.754, 4.59, 16.529], [2.462, 7.407, 17.711], [4.358, 5.64, 16.368], [8.248, 2.391, 17.338], [9.258, 1.349, 16.279], [3.136, 7.131, 16.081], [6.172, 6.462, 16.183], [6.992, 5.142, 16.974], [1.069, 1.712, 19.794], [1.508, 3.1, 18.513], [7.309, 7.773, 16.902], [8.485, 2.886, 13.003], [10.38, 5.653, 15.21]]}, "run_times": ["melt and quench of 2 cells with the learned potential PET-MAD, 64 runs (172 atoms): 2,149 to 5,078 s each on 4 vCPUs (AMD EPYC, Intel Xeon).", "r²SCAN relaxation, 128 runs (172 atoms): 144 to 738 s each on 16 vCPUs (AMD EPYC, Intel Xeon).", "HSE06 single point, 4 runs (172 atoms): 580 to 1,245 s each on 16 vCPUs (AMD EPYC, Intel Xeon)."]}